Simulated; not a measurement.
{"formula": "KBF4", "space_group": "Pnma", "property": "band gap", "method": {"name": "HSE06, without phonons or spin–orbit coupling, but for the values that name the coupling", "program": "our DFT code"}, "notes": ["HSE06's band edges were sought on its k-mesh, at points where the ground state's bands lie at or near their edges, and where its own levels pointed to a narrower gap. So a place that symmetry doesn't fix is usually taken from those bands, and is only rough.", "Coordinates of k are in the reciprocal axes of the conventional cell."], "caution": "The crystal's structure or ground state is in some doubt; see the notes after the results.", "structure": {"cell": {"a": 8.577, "b": 5.389, "c": 6.964}, "sites": [["K", "4c", 0.1829, 0.25, 0.1594], ["B", "4c", 0.066, 0.25, 0.6886], ["F", "4c", 0.1878, 0.25, 0.5551], ["F", "4c", 0.4217, 0.25, 0.9029], ["F", "8d", 0.0789, 0.0381, 0.806]], "relaxed_in": "r²SCAN", "starting_structure": "a measured one from the Crystallography Open Database"}, "values": {"band_gap_eV": 10.63, "gap_type": "indirect", "valence_top_at": "near k = (0, 0, 0.3)", "conduction_bottom_at": "Γ", "least_direct_gap_eV": 10.67, "least_direct_gap_at": "Γ", "band_gap_with_spin_orbit_eV": 10.62}, "ground_state": {"method": "r²SCAN", "program": "our DFT code", "energy_above_hull_meV_per_atom": 0, "band_gap_eV": 9.23, "magnetic_order": "none"}, "notes_on_the_results": {"notes": ["At their nearest, the two edges' k-points lie 0.28 Å⁻¹ apart.", "The gap with spin–orbit coupling is HSE06's, less the 0.01 eV that the coupling takes from the gap in r²SCAN on this structure.", "The remaining notes are on the crystal's structure and ground state.", "Only estimates put some other structures of this formula higher, so one may still be lower. They rest partly on a stored DFT result in ABINIT's r²SCAN, shifted by a fit to the scale of our DFT code's r²SCAN, and partly on a structure that a learned potential relaxed, and DFT didn't."], "on_the_method": {"known_error": "In our tests on 19 halides to which it gave over 6 eV, HSE06 was 2 eV narrower than the measured gap on average."}}, "run_times": {"this_property": ["Our DFT code, HSE06 single point with band energies (24 atoms, 24 k-points, bands at 5 k-points): 29 s on 16 vCPUs (AMD EPYC).", "Our DFT code, r²SCAN+SOC single point with band energies (24 atoms, 36 k-points, with a search for the band edges over many further k-points): 19 s on 16 vCPUs (AMD EPYC).", "Together these used 13 vCPU-minutes.", "Of these, the runs added for a study of the band edges with spin–orbit coupling (methods run: r²SCAN+SOC) used 5.1 vCPU-minutes.", "A calculation may also rest on runs that weren't added for it."]}}